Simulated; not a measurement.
{"formula": "C19H13BrO2", "space_group": "P2_1", "property": "Bader charges", "method": {"name": "r²SCAN+rVV10, with Bader's analysis of the density", "program": "our DFT code", "known_error": "In our tests on over 100 crystals, our DFT code's and VASP's mean charges of an element differed by 0.01 e in the median, and by about 0.3 e at most, in perchlorates, where our DFT code's match a calculation with all the electrons."}, "notes": ["Sites are numbered by element in the order of the structure's list, and are given only where an element's atoms differ by 0.05 e or more.", "A Bader charge is not an oxidation state: in a salt it's usually smaller, and in an alloy it also counts how the atoms share the space.", "Our own script averages the atoms' charges, and gives any maximum of the density on a bond between two like atoms of a non-metal or metalloid to those atoms.", "The remaining notes are on the crystal's structure and ground state.", "In a crystal of molecules, the gap in r²SCAN+rVV10 was typically 35 to 45% narrower than by G₀W₀ in our tests."], "structure": {"cell": {"a": 8.283, "b": 5.507, "c": 15.675, "beta": 99.61}, "sites": [["C", "2a", 0.0251, 0.0067, 0.4284], ["C", "2a", 0.0375, 0.6397, 0.3452], ["C", "2a", 0.0519, 0.3091, 0.6164], ["C", "2a", 0.1507, 0.6438, 0.9963], ["C", "2a", 0.163, 0.5777, 0.9131], ["C", "2a", 0.1937, 0.0314, 0.4373], ["C", "2a", 0.2055, 0.6673, 0.3508], ["C", "2a", 0.2269, 0.8575, 0.0325], ["C", "2a", 0.2529, 0.7221, 0.8631], ["C", "2a", 0.2839, 0.8628, 0.3982], ["C", "2a", 0.2681, 0.6596, 0.7773], ["C", "2a", 0.313, 0.5, 0.3098], ["C", "2a", 0.3147, 0.0025, 0.9856], ["C", "2a", 0.3303, 0.9381, 0.9], ["C", "2a", 0.3584, 0.7994, 0.7302], ["C", "2a", 0.423, 0.0779, 0.8501], ["C", "2a", 0.447, 0.6492, 0.2789], ["C", "2a", 0.4398, 0.0092, 0.7677], ["C", "2a", 0.4636, 0.887, 0.4098], ["H", "2a", 0.0243, -0.0119, 0.6902], ["H", "2a", 0.0467, 0.6385, 0.5428], ["H", "2a", 0.0823, 0.5317, 0.0344], ["H", "2a", 0.1052, 0.4127, 0.8849], ["H", "2a", 0.183, 0.2865, 0.6214], ["H", "2a", 0.2156, 0.9071, 0.0982], ["H", "2a", 0.2068, 0.4975, 0.7494], ["H", "2a", 0.2575, 0.1804, 0.4738], ["H", "2a", 0.3682, 0.3608, 0.3551], ["H", "2a", 0.3736, 0.167, 0.0136], ["H", "2a", 0.3675, 0.7488, 0.6642], ["H", "2a", 0.3911, 0.7981, 0.2379], ["H", "2a", 0.4844, 0.2394, 0.8788], ["O", "2a", 0.4546, 0.5143, 0.5365], ["O", "2a", 0.4573, 0.2562, 0.6438], ["Br", "2a", 0.1903, 0.3184, 0.2121]], "relaxed_in": "r²SCAN+rVV10", "starting_structure": "a measured one from the Crystallography Open Database"}, "values": {"mean_charges_e": {"C": 0.08, "H": 0.07, "O": -1.17, "Br": -0.14}, "charges_of_unlike_sites_e": {"C1": -0.03, "C2": -0.02, "C3": -0.05, "C4": -0.04, "C5": -0.05, "C6": -0.03, "C7": -0.02, "C8": -0.04, "C9": -0.02, "C10": -0.01, "C11": -0.04, "C12": -0.01, "C13": -0.05, "C14": -0.02, "C15": -0.05, "C16": -0.04, "C17": 0.46, "C18": -0.01, "C19": 1.61, "H1": 0.08, "H2": 0.07, "H3": 0.06, "H4": 0.05, "H5": 0.1, "H6": 0.04, "H7": 0.06, "H8": 0.1, "H9": 0.1, "H10": 0.06, "H11": 0.07, "H12": 0.05, "H13": 0.06, "O1": -1.22, "O2": -1.12}, "mean_basin_volumes_Å3": {"C": 10.3, "H": 6.5, "O": 15.7, "Br": 36.2}}, "ground_state": {"method": "r²SCAN+rVV10", "program": "our DFT code", "energy_above_hull_meV_per_atom": 194, "magnetic_order": "none"}, "run_times": {"this_property": ["Our DFT code, r²SCAN+rVV10 single point with Bader charges (70 atoms, 60 k-points): 95 s on 16 vCPUs (Intel Xeon)."]}}